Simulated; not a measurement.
{"formula": "La6RuRh2Pt", "space_group": "R3", "property": "electric field gradients and quadrupole couplings", "method": {"name": "r²SCAN", "program": "dft", "known_error": "These runs use's own PAW data, which differ from the ground state's."}, "notes": ["The gradients are for atoms at rest. Vzz is the tensor's principal value of largest size. A coupling is the size of eQVzz/h, for the isotope's tabulated quadrupole moment Q (Stone, IAEA, INDC(NDS)-0833, 2021). A site's number counts its element's sites in the structure's order.", "Spin–orbit coupling is left out, which can move the gradients at and beside Pt. In our tests it moved some heavy elements' by next to nothing, and Bi's in Bi₂Se₃ by over half.", "We haven't compared a gradient at Pt with measurement, so the known error doesn't cover it."], "caution": "Some of these results are doubtful; see the notes after them.", "structure": {"cell": {"a": 7.202, "c": 19.869}, "sites": [["La", "9b", 0.002, 0.6614, 0], ["La", "9b", 0.0094, 0.3364, 0.1629], ["Ru", "3a", 0, 0, 0.4111], ["Rh", "3a", 0, 0, 0.2501], ["Rh", "3a", 0, 0, 0.7526], ["Pt", "3a", 0, 0, 0.9129]], "relaxed_in": "r²SCAN", "starting_structure": "a calculated one from the Alexandria database"}, "values": {"sites": {"La1": {"Vzz_1e21_V_per_m2": -7.66, "asymmetry": 0.84, "isotope": "139La", "quadrupole_coupling_size_MHz": 38.2, "highest_NQR_line_MHz": 7.56}, "La2": {"Vzz_1e21_V_per_m2": 5.96, "asymmetry": 0.35, "isotope": "139La", "quadrupole_coupling_size_MHz": 29.7, "highest_NQR_line_MHz": 6.29}, "Ru": {"Vzz_1e21_V_per_m2": -4.91, "asymmetry": 0.0, "isotope": "101Ru", "quadrupole_coupling_size_MHz": 54.7, "highest_NQR_line_MHz": 16.4}, "Rh1": {"Vzz_1e21_V_per_m2": -5.47, "asymmetry": 0.0}, "Rh2": {"Vzz_1e21_V_per_m2": -5.84, "asymmetry": 0.0}, "Pt": {"Vzz_1e21_V_per_m2": -14.6, "asymmetry": 0.0, "Vzz_axis": "along c (towards a neighbouring Rh)"}}}, "ground_state": {"method": "r²SCAN", "program": "dft", "energy_above_hull_meV_per_atom": 44, "magnetic_order": "none"}, "notes_on_the_results": {"notes": ["By Löwdin's projections in the DFT code, Pt's d orbitals hold 9.00 electrons, and dxy + dx²−y² − (dxz + dyz)/2 − dz² is +0.02, with z along the axis of Vzz. These counts move charge from anions to cations, so they compare only between sites with like neighbours, and to about 0.03 electron. A positive imbalance makes Vzz more positive, but uneven p orbitals, which aren't counted, often outweigh it.", "The gradient at Pt is what is left of large parts that cancel.", "At La1, La2, Ru, Rh1 and Rh2, a coarser mesh of k-points may change the gradient by up to a quarter, or by 0.04 × 10²¹ V/m² where it is small.", "Where the asymmetry is near 1, Vzz's sign and axis say little."]}, "run_times": {"this_property": ["r²SCAN single point with electric field gradients (10 atoms, 12×12×12 k-mesh): 2.8 min on 16 vCPUs (Intel Xeon).", "r²SCAN single point with electric field gradients on a coarser k-mesh as a check (10 atoms, 9×9×9 k-mesh): 4.5 min on 4 vCPUs (Intel Xeon).", "r²SCAN single point (10 atoms, 7×7×7 k-mesh): 28 s on 16 vCPUs (AMD EPYC).", "Together these used 70 vCPU-minutes."]}}